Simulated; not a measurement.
{"formula": "Tl2HAsO4", "space_group": "P1", "property": "refractive index and optical absorption", "method": {"name": "r²SCAN by independent particles, moved to HSE06's gap, without excitons, local fields, phonons or spin–orbit coupling", "program": "dft", "known_error": "In our tests on 54 crystals with direct gaps over 1.2 eV, it missed the refractive index measured below the gap by 3% on average, while Abbe numbers were about a quarter too high, and absorption near the edge was often only half the measured."}, "notes": ["Local fields would lower the index and the absorption most for light polarised perpendicular to its layers. In our tests on four layered semiconductors, that index less the one within the layers was 0.2 to 0.6 too high, so a large birefringence may be half the real one, and a small one many times too small or of the wrong sign. If p, d or f levels of Tl form a band edge, spin–orbit coupling mixes them, which can shrink the spread between polarisations.", "The onsets share the error of HSE06's gap. In our tests on 56 compounds of Tl, Pb or Bi, HSE06 without spin–orbit coupling missed the measured gap by 0.5 eV on average, and was usually too wide.", "Coordinates of k are in the reciprocal axes of the conventional cell.", "The remaining notes are on the crystal's structure and ground state.", "The gap in r²SCAN is typically 20 to 30% too narrow, by our tests.", "With spin–orbit coupling a gap in r²SCAN is usually too narrow, so it needn't be nearer the real one than the gap without."], "caution": "Some of these results are doubtful; see the notes after them.", "structure": {"cell": {"a": 4.575, "b": 5.352, "c": 6.297, "alpha": 104.46, "beta": 86.54, "gamma": 108.27}, "sites": [["Tl", "1a", 0, 0, 0], ["Tl", "1a", 0.6428, 0.3158, 0.6371], ["H", "1a", 0.6723, 0.5121, 0.1989], ["As", "1a", 0.2665, 0.6647, 0.3505], ["O", "1a", -0.0784, 0.422, 0.2789], ["O", "1a", 0.2534, -0.0302, 0.3342], ["O", "1a", 0.3997, 0.666, 0.5912], ["O", "1a", 0.5081, 0.5699, 0.1389]], "relaxed_in": "r²SCAN", "starting_structure": "a calculated one from the Alexandria database"}, "values": {"refractive_index_at_long_wavelengths": 1.97, "electronic_permittivity": 3.86, "refractive_index_at_589_nm": 2.03, "refractive_index_at_589_nm_by_polarisation": {"at 33° from a": 1.96, "at 45° from b": 2.04, "at 35° from c": 2.1}, "birefringence_at_long_wavelengths": 0.12, "birefringence_at_589_nm": 0.139, "abbe_number": 20, "onset_of_direct_absorption_at_1_per_μm_eV": 4.26, "onset_above_band_gap_eV": 0.73, "onset_of_direct_absorption_at_10_per_μm_eV": 4.47, "direct_absorption_at_589_nm_per_μm": 0, "efficiency_of_an_ideal_solar_cell_0.5_μm_thick_by_direct_absorption_percent": 0.0}, "ground_state": {"method": "r²SCAN", "program": "dft", "energy_above_hull_meV_per_atom": 16, "magnetic_order": "none"}, "notes_on_the_results": {"notes": ["Every transition is moved up by 0.61 eV, which makes the least direct gap 4.25 eV, as in HSE06. The band gap in HSE06 is 3.53 eV, and without phonons nothing is absorbed between the two.", "The transition across r²SCAN's least direct gap, at a point near k = (−0.01, 0.31, 0.27), is allowed: its Kane energy 2|p|²/m is 2.53 eV, as a mean over polarisations.", "Some polarisation reaches 1 per μm at 4.25 eV, and at 4.42 eV all of them do, a spread of 0.17 eV. The first polarisation lies at 35° from b and the last at 54° from a, 88° apart.", "Up to 11 eV, the mean ε₂, smoothed by 0.1 eV, has peaks of 4.9 at 6.1 eV and 3.0 at 9.7 eV.", "Spin–orbit coupling, which is left out, narrows the least direct gap by 0.18 eV, and may move the onsets by as much.", "The remaining notes are on the crystal's structure and ground state.", "The crystal's relaxation moved far from the starting structure."]}, "run_times": {"this_property": ["HSE06 single point with band energies (8 atoms, 48 k-points, bands at 8 k-points): 20 s on 16 vCPUs (Intel Xeon).", "r²SCAN single point with independent-particle optics (8 atoms, 120 k-points, 60-point k-mesh for the optics, 62 bands, k·p interpolation between the k-points): 55 s on 4 vCPUs (Intel Xeon).", "r²SCAN single point with independent-particle optics (8 atoms, 120 k-points, 1 k-point for the optics, 16 empty bands): 40 s on 4 vCPUs (Intel Xeon).", "Together these used 12 vCPU-minutes."]}}